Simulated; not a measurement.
{"material": "amorphous SiO₂/largely crystalline HfO₂ with an oxide layer of 75% Rb and 25% Ta", "family": "dipole layers between amorphous silica and largely crystalline hafnia", "design": {"dopant": "Ta", "codopant": "Rb", "share": 75}, "added_cations_1e14_per_cm2": {"Rb": 5.44, "Ta": 1.81}, "method": "Learned potentials made this structure. NEP89 quenched the two films, and PET-MAD relaxed them, and then, with every mass set to 25 u, melted the middle of the stack at 5000 K, held it at 3200 K for 4.5 ps, cooled it to 1400 K in 9 ps and then to 100 K, and relaxed it. r²SCAN at 500 eV (PAW, Γ point, dipole correction) then relaxed it for up to 12 steps, towards 0.12 eV/Å. Atoms tagged 0 stayed where the potentials put them, and those tagged 2 moved as one body. The undoped stacks' and crystalline oxides' values were calculated beforehand in the DFT code, with the same PAW files. A threshold shift is the vacuum step of a blank, which is the same stack with a layer of HfO₂, less this stack's.", "check_against_measurements": "This method missed its check: for six elements, differences between mean shifts were 0.32 V off, where 0.25 was allowed and predicting no change gives 0.44. That supports a large change's direction, and not its size. The other quantities are unchecked. No measured shift was compared for Rb.", "limits": "There is no silicon channel, gate metal or fixed charge, and the layer was put at the interface by hand. The potentials have no explicit long-range electrostatics. PET-MAD's energies favour large dipoles more than r²SCAN's do, so it probably exaggerates differences between layers. The slab's free faces can set its gap. The melt's height is fixed by an assumed volume for each oxide, which the added thickness mostly repeats.", "note": "This is one small glass. Its step scatters from glass to glass by 0.6 to 1.2 V, depending on the layer, so only the mean of many is a prediction. A state's shares are as the DFT code divides it among the atoms, and another division would give other shares.", "zero_of_the_shifts": "The blank only adds HfO₂ to HfO₂, which should shift nothing, yet its vacuum step lies 0.26 ± 0.05 V from that of the stack with no layer, for an unknown cause. So the zero of these shifts is unsure by about that much, and those from the blank were mostly more negative than the measured ones.", "threshold_shift_of_all_cells_V": {"mean": -1.514, "standard_error": 0.102, "cells": 122, "mean_from_the_stack_with_no_layer": -1.242}, "r2SCAN": {"vacuum_step_hafnia_less_silica_eV": 0.488, "slab_gap_eV": 3.663, "highest_filled_state_shares": {"Si": 0.04, "O": 0.94, "Hf": 0.0, "Rb": 0.02, "Ta": 0.0}, "lowest_empty_state_shares": {"Si": 0.22, "O": 0.73, "Hf": 0.0, "Rb": 0.04, "Ta": 0.0}, "threshold_shift_V": -2.89, "largest_force_left_eV_per_angstrom": 0.07, "dopants": {"Rb": {"effective_coordination_number": 5.54, "oxygen_bond_angstrom": 2.895, "share_of_its_oxygens_on_Si": 0.69, "share_of_its_oxygens_on_Hf": 0.27}, "Ta": {"effective_coordination_number": 4.11, "oxygen_bond_angstrom": 1.875, "share_of_its_oxygens_on_Si": 0.33, "share_of_its_oxygens_on_Hf": 0.33}}, "Si_O_Si_bridges": 44, "oxygens_on_one_Si": 8, "O_O_bonds": 0}, "structure_from_the_learned_potentials": {"cell_angstrom": [10.5, 10.5, 30.0], "elements": "Si O O O O O Si Si Si O O Si O O O O Si O Si O O Si Si O O O Si O O Si O O Si Si O Si O Si O O Si Si Si O O O O O Si O O O O O O O O O Si O O O Si O Si O Si O O O Si O Hf Hf Hf O O O O O O O O O O O O Hf Hf Hf O O Hf Hf Hf O Hf Hf O Hf Hf O O O O O Hf O O O Hf Hf O Hf O O O Hf O Hf O O O O O O O O Hf O O O O O O Hf Hf Hf O Hf O O O O Rb Rb Rb O O O O O O Rb Ta Ta O O Rb Rb", "tags": "1110001011101001010110000001010001111000110010010101001010110110100101012222112221122111111211222121212111221111211122122111122222122121222111221111111111111111", "positions_angstrom": [[9.48, 5.103, 11.668], [9.12, 5.391, 10.096], [4.348, 10.33, 10.041], [1.648, 9.165, 5.861], [3.771, 7.743, 5.484], [7.476, 1.032, 6.124], [0.592, 5.531, 16.417], [8.667, 5.42, 8.538], [6.545, 5.121, 11.867], [3.864, 2.93, 14.171], [6.546, 4.05, 10.631], [5.131, 8.196, 6.27], [9.229, 7.348, 14.474], [7.151, 5.95, 8.418], [3.136, 3.356, 7.427], [6.347, 6.671, 11.393], [9.757, 3.975, 6.515], [8.063, 4.909, 12.461], [4.71, 3.02, 7.399], [4.598, 2.598, 11.583], [1.809, 4.156, 9.724], [0.182, 9.459, 6.477], [2.316, 7.725, 6.18], [6.136, 0.165, 8.147], [9.752, 8.157, 6.14], [8.655, 4.036, 7.704], [6.038, 0.501, 6.587], [2.201, 9.847, 11.466], [9.465, 2.635, 5.71], [1.592, 3.571, 11.265], [4.958, 1.707, 6.461], [1.26, 6.576, 5.761], [10.224, 6.617, 6.325], [3.586, 9.228, 10.961], [2.142, 5.772, 16.925], [5.696, 2.684, 10.426], [6.28, 7.003, 15.61], [5.891, 5.716, 7.429], [1.317, 1.88, 8.728], [0.708, 3.971, 7.232], [5.944, 10.454, 9.729], [4.093, 3.602, 12.794], [0.189, 0.71, 8.887], [9.818, 6.382, 7.897], [10.262, 6.348, 12.319], [0.458, 9.828, 8.053], [9.933, 0.17, 5.762], [6.544, 1.282, 10.48], [9.016, 1.282, 6.478], [0.028, 0.31, 10.426], [6.062, 6.858, 6.255], [0.287, 0.532, 13.102], [9.345, 1.273, 8.098], [4.539, 5.926, 8.32], [3.393, 7.832, 10.076], [2.402, 7.455, 7.79], [0.032, 3.861, 11.708], [9.585, 5.311, 5.587], [1.051, 0.548, 11.751], [2.706, 4.306, 12.178], [4.741, 8.423, 7.841], [4.624, 8.701, 12.103], [0.184, 6.881, 13.855], [5.104, 2.772, 8.943], [6.167, 8.253, 11.73], [5.697, 9.625, 5.764], [1.774, 3.389, 8.297], [1.794, 1.98, 11.423], [5.662, 4.224, 6.829], [5.32, 4.754, 12.857], [3.788, 7.325, 8.597], [6.626, 9.127, 10.408], [4.429, 4.521, 24.077], [7.929, 9.774, 24.095], [6.179, 1.857, 22.98], [7.929, 0.742, 22.702], [2.744, 7.368, 20.812], [1.257, 8.003, 13.836], [6.181, 8.48, 24.464], [4.43, 3.268, 22.492], [7.933, 8.523, 22.509], [0.855, 4.983, 18.96], [4.426, 10.209, 18.827], [6.177, 5.669, 24.509], [6.176, 0.423, 24.516], [9.555, 1.506, 17.17], [6.256, 4.698, 20.514], [2.638, 6.078, 18.981], [4.399, 8.741, 20.36], [6.127, 6.227, 19.164], [6.107, 7.354, 20.835], [4.429, 0.741, 22.695], [9.705, 6.232, 19.065], [0.906, 3.589, 20.392], [4.428, 9.776, 24.092], [0.929, 0.742, 22.695], [0.929, 4.523, 24.082], [7.94, 3.557, 20.365], [4.431, 8.521, 22.508], [6.148, 0.828, 19.267], [7.928, 4.521, 24.08], [10.016, 6.543, 17.065], [2.679, 0.426, 24.513], [7.67, 2.334, 18.729], [4.47, 7.427, 18.796], [7.924, 10.304, 18.916], [2.681, 7.111, 22.989], [9.676, 3.229, 24.455], [9.606, 2.119, 20.738], [2.7, 9.93, 20.691], [4.447, 3.57, 20.311], [0.978, 8.773, 20.391], [9.682, 8.482, 24.465], [7.969, 8.813, 20.375], [1.022, 7.469, 18.934], [1.054, 2.19, 18.97], [7.93, 5.997, 22.697], [9.678, 1.86, 22.984], [0.622, 5.581, 14.76], [9.68, 7.112, 22.99], [2.681, 5.67, 24.51], [1.022, 10.215, 18.774], [9.736, 9.875, 20.58], [9.582, 4.682, 20.599], [6.163, 9.873, 20.671], [2.68, 3.23, 24.447], [0.924, 3.269, 22.498], [9.68, 0.425, 24.516], [2.679, 1.858, 22.978], [7.928, 3.27, 22.495], [2.752, 2.137, 20.885], [9.679, 5.67, 24.51], [0.931, 5.994, 22.696], [9.682, 7.402, 20.818], [0.929, 8.52, 22.508], [9.81, 0.845, 19.104], [0.929, 9.776, 24.091], [6.18, 7.112, 22.988], [6.178, 3.228, 24.449], [2.718, 0.899, 19.303], [6.182, 2.115, 20.84], [4.499, 4.954, 18.731], [4.43, 5.994, 22.691], [2.679, 8.482, 24.462], [1.277, 2.57, 14.755], [0.406, 7.901, 10.19], [7.95, 1.169, 13.642], [4.422, 2.176, 18.849], [7.657, 3.16, 15.748], [10.37, 4.05, 16.633], [8.107, 4.774, 18.463], [7.72, 9.598, 15.673], [7.008, 8.656, 13.025], [3.569, 7.634, 15.169], [8.719, 3.212, 17.155], [7.515, 8.058, 14.806], [7.857, 7.375, 18.925], [2.717, 4.64, 20.512], [5.125, 4.232, 16.085], [0.095, 9.549, 15.898]]}, "structure_after_r2SCAN": {"cell_angstrom": [10.5, 10.5, 30.0], "elements": "Si O O O O O Si Si Si O O Si O O O O Si O Si O O Si Si O O O Si O O Si O O Si Si O Si O Si O O Si Si Si O O O O O Si O O O O O O O O O Si O O O Si O Si O Si O O O Si O Hf Hf Hf O O O O O O O O O O O O Hf Hf Hf O O Hf Hf Hf O Hf Hf O Hf Hf O O O O O Hf O O O Hf Hf O Hf O O O Hf O Hf O O O O O O O O Hf O O O O O O Hf Hf Hf O Hf O O O O Rb Rb Rb O O O O O O Rb Ta Ta O O Rb Rb", "tags": "1110001011101001010110000001010001111000110010010101001010110110100101012222112221122111111211222121212111221111211122122111122222122121222111221111111111111111", "positions_angstrom": [[9.534, 5.031, 11.638], [9.141, 5.358, 10.079], [4.43, 10.323, 10.048], [1.648, 9.165, 5.861], [3.771, 7.743, 5.484], [7.476, 1.032, 6.124], [1.154, 5.632, 16.28], [8.667, 5.42, 8.538], [6.612, 5.159, 11.798], [4.017, 3.042, 14.177], [6.592, 4.082, 10.57], [5.131, 8.196, 6.27], [9.557, 7.35, 14.375], [7.151, 5.95, 8.418], [3.136, 3.356, 7.427], [6.472, 6.705, 11.302], [9.757, 3.975, 6.515], [8.107, 4.899, 12.428], [4.71, 3.02, 7.399], [4.668, 2.647, 11.584], [1.84, 4.16, 9.717], [0.182, 9.459, 6.477], [2.316, 7.725, 6.18], [6.136, 0.165, 8.147], [9.752, 8.157, 6.14], [8.655, 4.036, 7.704], [6.038, 0.501, 6.587], [2.298, 9.885, 11.409], [9.465, 2.635, 5.71], [1.636, 3.554, 11.256], [4.958, 1.707, 6.461], [1.26, 6.576, 5.761], [10.224, 6.617, 6.325], [3.671, 9.221, 10.962], [2.706, 5.886, 16.76], [5.742, 2.712, 10.408], [6.66, 6.914, 15.578], [5.891, 5.716, 7.429], [1.317, 1.88, 8.728], [0.708, 3.971, 7.232], [6.013, 10.48, 9.734], [4.154, 3.669, 12.771], [0.189, 0.71, 8.887], [9.818, 6.382, 7.897], [10.396, 6.222, 12.25], [0.458, 9.828, 8.053], [9.933, 0.17, 5.762], [6.604, 1.324, 10.452], [9.016, 1.282, 6.478], [0.078, 0.325, 10.436], [6.062, 6.858, 6.255], [0.454, 0.553, 13.117], [9.345, 1.273, 8.098], [4.539, 5.926, 8.32], [3.438, 7.828, 10.084], [2.402, 7.455, 7.79], [0.046, 3.757, 11.642], [9.585, 5.311, 5.587], [1.154, 0.561, 11.734], [2.74, 4.32, 12.161], [4.741, 8.423, 7.841], [4.757, 8.696, 12.066], [0.473, 6.905, 13.67], [5.104, 2.772, 8.943], [6.31, 8.276, 11.697], [5.697, 9.625, 5.764], [1.774, 3.389, 8.297], [1.908, 1.976, 11.375], [5.662, 4.224, 6.829], [5.343, 4.868, 12.759], [3.788, 7.325, 8.597], [6.746, 9.17, 10.383], [5.027, 4.721, 23.94], [8.527, 9.974, 23.958], [6.777, 2.057, 22.843], [8.527, 0.942, 22.566], [3.319, 7.562, 20.661], [1.483, 8.04, 13.335], [6.778, 8.68, 24.327], [5.028, 3.468, 22.355], [8.53, 8.723, 22.373], [1.447, 5.141, 18.813], [5.02, 10.391, 18.717], [6.775, 5.869, 24.373], [6.774, 0.623, 24.379], [10.091, 1.63, 17.027], [6.859, 4.897, 20.339], [3.225, 6.253, 18.843], [4.986, 8.933, 20.237], [6.688, 6.439, 19.011], [6.703, 7.554, 20.686], [5.027, 0.941, 22.558], [10.304, 6.385, 18.953], [1.503, 3.766, 20.259], [5.026, 9.976, 23.955], [1.526, 0.942, 22.559], [1.527, 4.723, 23.946], [8.535, 3.742, 20.243], [5.029, 8.721, 22.372], [6.744, 0.998, 19.154], [8.525, 4.721, 23.944], [10.589, 6.655, 16.926], [3.277, 0.626, 24.376], [8.25, 2.5, 18.604], [5.042, 7.617, 18.676], [8.521, 10.464, 18.782], [3.278, 7.311, 22.852], [10.273, 3.429, 24.319], [10.2, 2.314, 20.594], [3.283, 10.125, 20.569], [5.045, 3.76, 20.175], [1.573, 8.946, 20.251], [10.28, 8.682, 24.329], [8.563, 8.983, 20.24], [1.593, 7.644, 18.774], [1.638, 2.362, 18.827], [8.527, 6.197, 22.56], [10.276, 2.06, 22.847], [1.148, 5.764, 14.624], [10.278, 7.312, 22.854], [3.279, 5.87, 24.373], [1.619, 10.386, 18.627], [10.335, 10.066, 20.448], [10.178, 4.878, 20.488], [6.763, 10.063, 20.551], [3.278, 3.43, 24.311], [1.522, 3.469, 22.361], [10.278, 0.625, 24.38], [3.277, 2.058, 22.842], [8.526, 3.47, 22.358], [3.343, 2.342, 20.739], [10.277, 5.87, 24.373], [1.528, 6.194, 22.559], [10.28, 7.595, 20.674], [1.527, 8.72, 22.372], [10.41, 1.016, 18.991], [1.527, 9.976, 23.954], [6.778, 7.312, 22.852], [6.776, 3.428, 24.312], [3.313, 1.076, 19.184], [6.779, 2.317, 20.703], [5.074, 5.137, 18.588], [5.028, 6.194, 22.555], [3.277, 8.682, 24.326], [1.724, 2.124, 15.101], [0.486, 7.92, 10.282], [8.351, 1.201, 13.83], [5.016, 2.362, 18.712], [8.171, 3.336, 15.645], [10.95, 4.147, 16.457], [8.778, 4.898, 18.313], [8.046, 9.534, 15.629], [7.184, 8.609, 12.987], [3.86, 7.092, 14.484], [9.275, 3.358, 17.029], [7.825, 8.014, 14.743], [8.453, 7.527, 18.784], [3.308, 4.837, 20.368], [5.554, 4.181, 16.063], [0.438, 9.336, 16.065]]}, "run_times": ["melt and quench of 2 cells with the learned potential PET-MAD, 64 runs (160 atoms): 2,483 to 6,581 s each on 4 vCPUs (AMD EPYC, Intel Xeon).", "r²SCAN relaxation, 122 runs (160 atoms): 119 to 1,539 s each on 16 vCPUs (AMD EPYC, Intel Xeon).", "HSE06 single point, 3 runs (160 atoms): 380 to 467 s each on 16 vCPUs (AMD EPYC)."]}